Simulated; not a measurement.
{"formula": "Ge3Te4", "space_group": "R-3m", "property": "plasma frequency and Fermi velocity", "method": {"name": "r²SCAN+rVV10", "program": "The DFT code and BoltzTraP2 26.3.1", "known_error": "In our tests on 28 metals, its plasma frequencies missed the measured ones by 13% in the median and were mostly too high, most of all in the magnets Fe and FeSn, at 1.7 and 2.6 times the measured."}, "notes": ["BoltzTraP2 interpolated the bands from 2475 irreducible k-points. The sums over the Fermi surface are at 300 K, without spin–orbit coupling. The plasma frequency is Drude's, unscreened. All electrons are taken to have one mean free path λ, which isn't calculated. Correlations that make electrons heavier are left out."], "values": {"plasma_frequency_eV": 4.29, "rms_fermi_velocity_1e5_m_per_s": 5.63, "resistivity_times_mean_free_path_1e-16_ohm_m2": 16.6, "lowest_plasma_frequency_eV": 3.42, "highest_plasma_frequency_eV": 4.66, "resistivity_times_mean_free_path_along_best_axis_1e-16_ohm_m2": 15.0, "resistivity_times_mean_free_path_along_worst_axis_1e-16_ohm_m2": 21.4}, "structure": {"cell": {"a": 4.01, "c": 41.085}, "sites": [["Ge", "3a", 0, 0, 0], ["Ge", "6c", 0, 0, 0.2431], ["Te", "6c", 0, 0, 0.1275], ["Te", "6c", 0, 0, 0.3752]], "relaxed_in": "r²SCAN+rVV10", "starting_structure": "a calculated one from the Alexandria database"}, "ground_state": {"method": "r²SCAN+rVV10", "program": "dft", "energy_above_hull_meV_per_atom": 29, "magnetic_order": "none"}, "notes_on_the_results": {"notes": ["The plasma frequency is 4.66 eV in the ab plane and 3.42 along c, with a root mean square of 4.29.", "The resistivity times λ is 15.0 × 10⁻¹⁶ Ω m² in the ab plane and 21.4 along c, with a harmonic mean of 16.6."]}, "run_times": {"this_property": ["r²SCAN+rVV10 single point with band energies (7 atoms, 256 k-points, bands at 49 k-points): 10 s on 4 vCPUs (AMD EPYC).", "r²SCAN+rVV10 single point with band energies, 8 runs (7 atoms, 256 k-points): from 7 s (bands at 111 k-points) to 33 s (bands at 2,475 k-points) on 16 vCPUs (AMD EPYC), summing to 1.8 min.", "BoltzTraP2, band interpolation and Boltzmann transport, 5 runs (7 atoms): from 4 s (3 bands, 49 irreducible k-points) to 27 s (4 bands, 2,475 irreducible k-points) on 4 vCPUs (AMD EPYC), summing to 48 s.", "Together these used 33 vCPU-minutes."]}}